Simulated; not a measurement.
{"formula": "Ga2TeS4", "space_group": "I4/m", "property": "point defect", "of": {"defect": "Cl on S's site"}, "method": {"name": "DD-RSH-CAM supercell at one k-point, with the atoms held where r²SCAN+rVV10 left them after a search in PBEsol, and corrected for its size", "program": "VASP 6.6.1, with our DFT code for the band gap and the permittivities, and pydefect 0.10.1 for the correction", "known_error": "Seventeen donors' levels were 0.19 eV from measured ones on average, but the six deeper than 0.1 eV were 0.4 off and the worst 1.7."}, "notes": ["Charges from +1 to −3 were calculated, in a supercell of 56 atoms whose images lie 11.9 Å apart. There, at one mean-value k-point, away from Γ, VASP relaxed 20 defect structures with PBEsol, and then, with r²SCAN+rVV10, the best at each charge that the defect held. A relaxation stops, often at its first step in the second functional, once it is predicted to gain under 4 meV more in the first or 8 meV in the second, and that gain is counted. One that runs out of steps may have up to 50 meV left. The size correction (after Kumagai and Oba) uses a static permittivity of 8 to 21 by axis.", "Only the nearest neighbours are listed, so longer bonds may be left out.", "The remaining notes are on the crystal's structure and ground state.", "The gap in r²SCAN+rVV10 is typically 20 to 30% too narrow, by our tests."], "caution": "Some of these results are doubtful; see the notes after them.", "structure": {"cell": {"a": 7.246, "c": 6.138}, "sites": [["Ga", "4d", 0, 0.5, 0.25], ["Te", "2a", 0, 0, 0], ["S", "8h", 0.1662, 0.333, 0]], "relaxed_in": "r²SCAN+rVV10", "starting_structure": "a calculated one from the Alexandria database"}, "values": {"host_band_gap_eV": 2.78, "stable_charges": null, "transition_levels": [{"charges": "+1/-1", "above_valence_band_eV": 1.66, "below_conduction_band_eV": 1.12}, {"charges": "-1/-3", "above_valence_band_eV": null, "below_conduction_band_eV": null}]}, "ground_state": {"method": "r²SCAN+rVV10", "program": "our DFT code", "energy_above_hull_meV_per_atom": 8, "magnetic_order": "none"}, "notes_on_the_results": {"notes": ["VASP then ran DD-RSH-CAM on five of the defect's structures and on the perfect cell, with the atoms held. Those are the states that were stable in r²SCAN or might become so, and the hybrid hasn't tested any other charge. The valence-band top is the perfect cell's highest level, moved by r²SCAN's step from its k-point to the true top, and the gap of 2.8 eV is DD-RSH-CAM's by our DFT code. These values leave out spin–orbit coupling, which hardly changes the ground state's gap. DD-RSH-CAM's share of exact exchange falls from 100% at short range to 14% at long range, which is the inverse of the crystal's electronic permittivity, and is half way between at 0.4 Å.", "The study in r²SCAN has these doubts. At a charge of −3, but for the move of the conduction-band bottom to HSE06's, electrons are bound hardly more deeply than in the perfect crystal, if at all, and may lie on the host. So that charge isn't counted. Whether a charge more negative than −1 is stable isn't known, since that turns on an energy that this method can't give. The hybrid ran only on its structures, so a level beside a charge of −3 isn't settled here either.", "As the Fermi level rises through the gap, the defect's charge seems to go from +1 to −1, then −3. (+1/−1) lies 1.66 eV above the valence-band top and 1.12 eV below the conduction-band bottom. It takes more than one electron at once (negative U), and there the charge 0 lies 0.31 eV higher. (−1/−3) isn't settled, and came out 2.73 eV above the valence-band top and 0.05 eV below the conduction-band bottom. It takes more than one electron at once (negative U), and there the charge −2 lies 0.16 eV higher.", "Counting from the valence-band top, the study from r²SCAN+rVV10's energies, in HSE06's gap of 2.6 eV, has (+1/−1) at 1.49 eV; (−1/−3) at 2.49 eV. That puts (+1/−1) 1.10 eV and (−1/−3) 0.09 eV below HSE06's conduction-band bottom. Not all of that study's levels are settled.", "At a charge of +1, it has 2 Ga at 2.39 Å, where S had 2 Ga at 2.30 Å and 1 Te at 2.70 Å (of which 1 Te is now 3.13 Å away). At a charge of −1, it has 2 Ga at 2.42 to 2.84 Å, where S had 2 Ga at 2.30 Å and 1 Te at 2.70 Å (of which 1 Te is now 3.04 Å away), and lies 1.0 Å off the site, and one Te atom has moved 1.0 Å towards the defect's site. At a charge of −3, it has 2 Ga at 2.41 to 2.73 Å, where S had 2 Ga at 2.30 Å and 1 Te at 2.70 Å (of which 1 Te is now 3.40 Å away), and lies 1.3 Å off the site, and one Ga atom has moved 0.9 Å off its site.", "That near the conduction-band bottom, and at so high a charge, (−1/−3) may not lie in the gap at all, given the error of the correction for the cell's size."]}, "run_times": {"this_property": ["Our DFT code, r²SCAN DFPT permittivity and Born charges with their ground state (7 atoms, 96 k-points, further k-points of its own for the field's response): 12 s on 16 vCPUs (AMD EPYC).", "Our DFT code, RPA@r²SCAN dielectric matrix at one q-point with its ground state (7 atoms, 4 k-points, 672 empty bands, 150 eV screening cutoff): 7 s on 16 vCPUs (AMD EPYC).", "Our DFT code, DD-RSH-CAM single point (7 atoms, 4×4×4 k-mesh): 18 s on 16 vCPUs (Intel Xeon).", "Our DFT code, DD-RSH-CAM's screened stand-in single point with band energies (7 atoms, 4×4×4 k-mesh, bands at 4 k-points): 77 s on 16 vCPUs (Intel Xeon).", "Our DFT code, r²SCAN single point, 2 runs (7 atoms): 8 s (4×4×4 k-mesh) and 10 s (256 k-points) on 4 vCPUs (AMD EPYC).", "Our DFT code, r²SCAN single point with band energies, 4 runs (7 atoms, 4×4×4 k-mesh): from 7 s (bands at 36 k-points) to 12 s (bands at 79 k-points) on 4 vCPUs (AMD EPYC), summing to 35 s.", "Our DFT code, HSE06 single point with band energies (7 atoms, 4×4×4 k-mesh, bands at 4 k-points): 46 s on 16 vCPUs (AMD EPYC).", "Our DFT code, r²SCAN single point with band energies (7 atoms, 108 k-points, bands at 4 k-points): 7 s on 4 vCPUs (AMD EPYC).", "Our DFT code, r²SCAN DFPT Γ-point phonons, permittivity and Born charges with their ground state (7 atoms, 96 k-points, further k-points of its own for the field's response): 15 s on 16 vCPUs (AMD EPYC).", "pydefect, finite-size charge corrections, 25 runs: 2 to 4 s each on 4 vCPUs, summing to 57 s.", "Its runs, timed or not, include those on the perfect crystal, and the semilocal search for the defect's structures."]}}